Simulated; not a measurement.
{"formula": "Rb2PuBr6", "space_group": "P2_1/c", "property": "Bader charges", "method": {"name": "r²SCAN+U (U = 1 eV on Pu), with Bader's analysis of the density", "program": "our DFT code", "known_error": "In our tests on over 100 crystals, our DFT code's and VASP's mean charges of an element differed by 0.01 e in the median, and by about 0.3 e at most, in perchlorates, where our DFT code's match a calculation with all the electrons."}, "notes": ["A Bader charge is not an oxidation state: in a salt it's usually smaller, and in an alloy it also counts how the atoms share the space.", "Our own script averages the atoms' charges, and gives any maximum of the density on a bond between two like atoms of a non-metal or metalloid to those atoms.", "The values leave out spin–orbit coupling.", "The remaining notes are on the crystal's structure and ground state.", "An order of f orbitals can distort a crystal far more here than it really does.", "With spin–orbit coupling a gap in r²SCAN+U is usually too narrow, so it needn't be nearer the real one than the gap without.", "r²SCAN+U can choose the wrong magnetic order, or give one to a crystal that really has none."], "caution": "The crystal's structure or ground state is in some doubt; see the notes after the results.", "values": {"mean_charges_e": {"Rb": 0.87, "Pu": 2.09, "Br": -0.64}, "mean_basin_volumes_Å3": {"Rb": 30.4, "Pu": 19.0, "Br": 42.6}}, "structure": {"cell": {"a": 7.761, "b": 7.907, "c": 13.296, "beta": 123.83}, "sites": [["Rb", "4e", 0.2693, 0.056, 0.7529], ["Pu", "2a", 0, 0, 0], ["Br", "4e", 0.1865, 0.0023, 0.2476], ["Br", "4e", 0.2334, 0.7168, 0.0301], ["Br", "4e", 0.3228, 0.1997, 0.0358]], "relaxed_in": "r²SCAN+U (U = 1 eV on Pu)", "starting_structure": "a guess, made by putting other elements into another crystal's structure, and relaxing or resizing it with learned potentials"}, "ground_state": {"method": "r²SCAN+U", "program": "our DFT code", "energy_above_hull_meV_per_atom": 0, "magnetic_order": "antiferromagnetic", "kind_of_order_is_decided_in_this_method": false}, "notes_on_the_results": {"notes": ["The remaining notes are on the crystal's structure and ground state.", "The crystal's relaxation began in space group P4/mnc with 18 atoms in the primitive cell, and didn't keep that symmetry.", "The ground state's moments on plutonium are the spins alone, without the orbital moments that spin–orbit coupling brings. The real moments on plutonium, and their order, may be quite different, or they may vanish.", "The magnetic order is undecided, since the lowest states are too close to rank with confidence. The spins lie 7.7 Å or more apart and hardly couple, so they would be paramagnetic at all but the lowest temperatures.", "The ground state's band edges weren't searched for again with spin–orbit coupling, so its gap with that may be too wide."]}, "run_times": {"this_property": ["Our DFT code, r²SCAN+U single point with Bader charges (36 atoms, 32 k-points, spin-polarised): 3.2 min on 16 vCPUs (Intel Xeon)."]}}